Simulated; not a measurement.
{"formula": "TlAlV2O8", "space_group": "C2/m", "property": "spin–orbit splittings at the band edges", "method": {"name": "r²SCAN with spin–orbit coupling", "program": "dft", "known_error": "In our tests on 11 semiconductors with no atom heavier than tellurium, r²SCAN's split-off energies were typically 5% under the measured ones (in Carrier and Wei, arXiv:cond-mat/0403409), while its gaps are usually too narrow, and its spin splittings have had only one test against measurement (Sakano et al., arXiv:1205.3005)."}, "notes": ["The bands, and so the gap, were made self-consistent with spin–orbit coupling, with no atom moved.", "The crystal has an inversion, which with time reversal keeps every level twofold, so no band's spins are split.", "Coordinates of k are in the reciprocal axes of the conventional cell.", "The remaining notes are on the crystal's structure and ground state.", "In our tests on thirteen oxides of pentavalent V, the gap in r²SCAN was from 13% narrower than the measured one to 30% wider, and more often wider."], "structure": {"cell": {"a": 8.366, "b": 5.608, "c": 6.435, "beta": 90.09}, "sites": [["Tl", "2a", 0, 0, 0], ["Al", "2c", 0, 0, 0.5], ["V", "4i", 0.3582, 0, 0.2691], ["O", "4i", 0.2213, 0, 0.4533], ["O", "4i", 0.2666, 0, 0.0393], ["O", "8j", 0.0254, 0.236, 0.7135]], "relaxed_in": "r²SCAN", "starting_structure": "a calculated one, made by putting other elements into a structure from the Materials Project or the Crystallography Open Database and relaxing it with the learned potential PET-OMat"}, "values": {"r²SCAN_gap_without_the_coupling_eV": 2.5, "r²SCAN_gap_with_the_coupling_eV": 2.51, "valence_top_at": "zone-boundary point k = (1, 0, 0)", "conduction_bottom_at": "near k = (0, 0.56, 0)", "valence_spin_splitting_meV": 0, "valence_spin_splitting_coefficient_α_eV_Å": 0, "conduction_spin_splitting_meV": 0, "conduction_spin_splitting_coefficient_α_eV_Å": 0}, "ground_state": {"method": "r²SCAN", "program": "dft", "energy_above_hull_meV_per_atom": 0, "magnetic_order": "none"}, "notes_on_the_results": {"notes": ["Without the coupling, neither edge is a threefold level that lies clear of the other bands, so no split-off energy is given."]}, "run_times": {"this_property": ["r²SCAN+SOC single point with band energies (12 atoms, 60 k-points, with a search for the band edges over many further k-points): 8 s on 16 vCPUs (AMD EPYC)."]}}